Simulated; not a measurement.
{"formula": "In2Ga9Sn", "space_group": "P4/mmm", "property": "Mössbauer parameters", "of": {"nucleus": "119Sn"}, "method": {"name": "r²SCAN", "program": "dft", "known_error": "In our tests its isomer shifts missed 27 measured ones by 0.12 mm/s on average, and its splittings were typically a quarter off, and too large for tin(II)."}, "notes": ["The parameters are for atoms at rest. Velocities are for the γ ray of 23.87 keV. The splitting has the sign of eQVzz, for the excited level's tabulated quadrupole moment Q of −132 mb (Stone, IAEA, INDC(NDS)-0833, 2021).", "The isomer shift is against CaSnO₃ or SnO₂, from the density at the nucleus by a straight line that is fitted to the measured shifts of 27 sites. How well it ranks similar crystals hasn't been tested.", "Spin–orbit coupling is left out, which can move the gradients at and beside In and Sn. In our tests it moved some heavy elements' by next to nothing, and Bi's in Bi₂Se₃ by over half.", "The remaining notes are on the crystal's structure and ground state.", "r²SCAN puts grey tin, the reference for Sn, about 0.1 eV per atom too far below white tin, the metal (against the real difference in Mehl et al., arXiv:2010.07168). So a metal's formation energy can be about 0.1 eV too high for each Sn atom, as our fit to measured intermetallics also finds, with a wide scatter. That changes its energy above the hull only where elemental Sn is a competing phase."], "values": {"sites": {"Sn": {"isomer_shift_mm_per_s": 2.66, "quadrupole_splitting_mm_per_s": 0.07, "Vzz_1e21_V_per_m2": -0.84, "asymmetry": 0, "Vzz_axis": "along c"}}}, "structure": {"cell": {"a": 4.34, "c": 12.911}, "sites": [["In", "2g", 0, 0, 0.3334], ["Ga", "1c", 0.5, 0.5, 0], ["Ga", "2e", 0, 0.5, 0.5], ["Ga", "2h", 0.5, 0.5, 0.3385], ["Ga", "4i", 0, 0.5, 0.1684], ["Sn", "1a", 0, 0, 0]], "relaxed_in": "r²SCAN", "starting_structure": "a calculated one from the Alexandria database"}, "ground_state": {"method": "r²SCAN", "program": "dft", "energy_above_hull_meV_per_atom": 160, "magnetic_order": "none"}, "notes_on_the_results": {"notes": ["By Löwdin's projections, Sn's valence shell holds 1.44 s and 2.21 p electrons, of which the p orbital along the axis of Vzz holds 0.74 electrons, and the two across it 0.73 each on average. These counts move charge from anions to cations, so they compare only between sites with like neighbours, and to about 0.03 electron. In our tests an imbalance of under 0.2 electron followed the gradient poorly. In a few test crystals an s electron was worth about +3.6 mm/s of shift, and a p electron −0.4."]}, "run_times": {"this_property": ["r²SCAN single point with electric field gradients (12 atoms, 768 k-points): 9 s on 16 vCPUs (AMD EPYC).", "r²SCAN single point with electric field gradients (12 atoms, 384 k-points): 40 s on 4 vCPUs (Intel Xeon).", "r²SCAN single point (12 atoms, 384 k-points): 50 s on 4 vCPUs (Intel Xeon).", "Together these used 8.4 vCPU-minutes."]}}